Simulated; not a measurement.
{"formula": "Lu2Ge2O7", "space_group": "P-1", "property": "point defect", "of": {"defect": "interstitial Lu"}, "method": {"name": "r²SCAN supercell at one k-point, searched from several starting structures in PBEsol, corrected for its size, and set against HSE06's band edges", "program": "VASP 6.6.1, with our DFT code for the band edges and the permittivity, and pydefect 0.10.1 for the correction"}, "notes": ["Charges from +3 to +1 were calculated, in a supercell of 88 atoms whose images lie 9.9 Å apart. There, at one mean-value k-point, away from Γ, VASP relaxed ten defect structures with PBEsol, and then, with r²SCAN, the best at each charge that the defect held. A relaxation stops, often at its first step in the second functional, once it is predicted to gain under 4 meV more in the first or 8 meV in the second, and that gain is counted. One that runs out of steps may have up to 50 meV left. The size correction (after Kumagai and Oba) uses a static permittivity of 11.0 to 14.9 by axis.", "The remaining notes are on the crystal's structure and ground state.", "The gap in r²SCAN is typically 20 to 30% too narrow, by our tests."], "caution": "Some of these results are doubtful; see the notes after them.", "values": {"stable_charges": null, "transition_levels": null, "formation_energy_with_fermi_level_at_valence_band_top_eV": null, "formation_energy_with_fermi_level_in_mid_gap_eV": null}, "structure": {"cell": {"a": 6.583, "b": 6.795, "c": 6.824, "alpha": 83.87, "beta": 63.16, "gamma": 82.19}, "sites": [["Lu", "2i", 0.2313, 0.4462, 0.2434], ["Lu", "2i", 0.2447, 0.8444, 0.8366], ["Ge", "2i", 0.2302, 0.9387, 0.3514], ["Ge", "2i", 0.298, 0.3336, 0.7299], ["O", "2i", 0.0385, 0.9008, 0.6403], ["O", "2i", 0.1369, 0.1613, 0.9271], ["O", "2i", 0.1435, 0.4632, 0.5959], ["O", "2i", 0.2555, 0.7657, 0.1692], ["O", "2i", 0.3516, 0.5114, 0.87], ["O", "2i", 0.3921, 0.1442, 0.2453], ["O", "2i", 0.4481, 0.7937, 0.4518]], "relaxed_in": "r²SCAN", "starting_structure": "a calculated one from the Open Quantum Materials Database"}, "ground_state": {"method": "r²SCAN", "program": "our DFT code", "energy_above_hull_meV_per_atom": 46, "magnetic_order": "none"}, "notes_on_the_results": {"notes": ["The band edges are HSE06's, by our DFT code, 5.3 eV apart. Aligned by the mean electrostatic potential, HSE06's valence-band top lies 0.82 eV below r²SCAN's, and its conduction-band bottom 0.33 eV above r²SCAN's, whose gap is 4.15 eV with the supercell's settings. Unless it is said below, a deep level stays put while those edges move, so its depth changes by that edge's shift.", "The defect's levels aren't settled, since at a charge of +1 the whole cell rearranged. Started from the same rearrangement, the perfect supercell gains nothing that matters in PBEsol, so the rearrangement is the defect's own, and reaches too far for this cell.", "The study goes on without counting those runs of the defect, so none of the numbers below is settled. As the Fermi level rises through the gap, the defect's charge goes from +3 to +2, then +1, then 0. (+3/+2) lies 3.48 eV above the valence-band top and 1.83 eV below the conduction-band bottom: its electron traps itself on and around one Ge (one with 6 O neighbours). That comes from the closed shell's own orbital, counted from the band edge, which avoids the self-interaction that spreads such a carrier. This level moves with that edge, so HSE06's shift is no part of its depth. In our tests an electron that spreads this far over its neighbours came out up to 1 eV deeper than in HSE06, where that charge often wasn't stable. (+2/+1) isn't settled: it comes out 3.98 eV above the valence-band top and 1.32 eV below the conduction-band bottom, but would move towards the trapped electron's level by as much as that one is too deep. The crossing (+3/+1) doesn't depend on that, and lies 3.73 eV above the valence-band top. (+1/0) is shallow: no deeper state of its electron was found, and a hydrogen-like model with a calculated band mass of 0.4 free-electron masses binds it by roughly 0.034 eV.", "At a charge of +3, it has 6 O at 2.04 to 2.48 Å, and one Ge atom has moved 1.6 Å away from it. At a charge of +1, it has 5 O at 2.02 to 2.35 Å, and one Ge atom has moved 2.0 Å away from it. At a charge of +2 the defect has the trapped electron. 34% of its orbital is on one Ge, with 35% in all on three O and 7% on one Lu nearby. The Ge's 6 bonds to O, of 1.79 to 2.28 Å, lengthen by between 0.00 and 0.64 Å.", "Formation energy, not settled: 3.49 eV with the Fermi level in mid-gap (−4.47 eV at the valence-band top and 8.26 eV at the conduction-band bottom), under the conditions of growth that favour the defect most, with a chemical potential, counted from the element at 0 K, of −5.83 eV for Lu, in equilibrium with elemental Ge, solid GeO₂ from the Materials Project and solid Lu₆Ge₄O₁₇ from the Materials Project. Under the conditions that favour it least, it costs 2.44 eV more. Where the energy is below zero, the defect would form until it had moved the Fermi level. These energies put the crystal 5 meV per atom above its competing phases of other formulas, which is within the functional's error, so it is taken as level with them, which narrows the chemical potentials' range or fixes them.", "At a charge of +2 the defect can capture a hole from the valence-band top, which frees 3.48 eV. Its luminescence isn't settled, since its levels aren't, so these numbers are only for information. The atoms then move, by 6.2 amu^½ Å in mass-weighted distance, and give 1.80 eV to phonons, so the emission peaks at 1.68 eV. Of that relaxation, 0.35 eV is the correction for the cell's size, mostly for the ions' polarisation beyond it. The motion and its forces are only those within the cell. By the forces that set off that motion, the phonons' mean energy is 52 meV, and so the Huang–Rhys factor is 34. That makes the band 0.72 eV wide at half its height in the cold, and 0.82 eV at 300 K. The two states' parabolas cross 0.39 eV up, which is the classical barrier to capture without light. Any error in HSE06's gap passes into these energies.", "At a charge of +1 at least one starting structure didn't settle, or rearranged the whole cell, and is left out. No run was made at a charge of 0, so a deeper state there isn't ruled out. No run was made at a negative charge, since the search stops where PBEsol shows no level of the defect's own for more electrons, so such a state isn't ruled out.", "These further numbers aren't settled. Another state at a charge of +1 isn't counted, since the whole cell rearranged. If it is counted, then by r²SCAN's own states, at +3, +2 and +1, without the trapped one, (+3/+1) lies 1.80 eV below the conduction-band bottom.", "Only its likeliest places were calculated, so a lower one may have been missed. At a charge of +1 it has pushed one Ge so far that it may have taken that atom's site, and left that atom as the interstitial. The two may then cost less apart. Only the nearest neighbours are listed, so longer bonds may be left out.", "The remaining notes are on the crystal's structure and ground state.", "The crystal's relaxation began in space group P1 with 22 atoms in the primitive cell, and ended within 0.03 Å of the higher symmetry of space group P-1.", "The crystal lies 46 meV per atom above another structure of this formula, one built by analogy with a form of Ho₂Ge₂O₇, in space group Fd-3m.", "Another structure of this formula, a measured one (COD 1563634) in space group P4_12_12, lies 28 meV per atom below the crystal."], "on_the_method": {"known_error": "This sort of defect wasn't checked systematically, but donors' levels deeper than 0.1 eV were 0.4 eV from measured ones on average, and anion vacancies' 0.6 eV; formation energies were 0.5 eV off for Schottky and Frenkel pairs, nearly all in halides, and a like calculation of neutral oxygen vacancies was 0.8 eV off."}}, "run_times": {"this_property": ["Our DFT code, r²SCAN single point (22 atoms, 36 k-points): 20 s on 4 vCPUs (AMD EPYC).", "Our DFT code, r²SCAN single point (22 atoms, 180 k-points): 25 s on 16 vCPUs (AMD EPYC).", "Our DFT code, HSE06 single point with band energies (22 atoms, 3×3×3 k-mesh, bands at 1 k-point): 1.9 min on 16 vCPUs (AMD EPYC).", "Our DFT code, r²SCAN single point with band energies (22 atoms, 80 k-points, bands at 4 k-points): 16 s on 16 vCPUs (AMD EPYC).", "Our DFT code, r²SCAN DFPT Γ-point phonons, permittivity and Born charges with their ground state (22 atoms, 36 k-points, further k-points of its own for the field's response): 54 s on 16 vCPUs (AMD EPYC).", "pydefect, finite-size charge corrections, 21 runs: 2 to 3 s each on 4 vCPUs, summing to 47 s.", "Its runs, timed or not, include those on the perfect crystal, and any on an element, but not those behind its hull of competing phases."]}}